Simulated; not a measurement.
{"film": "amorphous In–Ga oxide (In:Ga = 1:2)", "defect": "one added H", "series": "Added H atoms in amorphous In–Ga oxide (In:Ga = 1:2), from site to site", "method": "Plane-wave PAW DFT in our DFT code, at the one k-point (¼, ¼, ¼) and at the film's own fixed lattice. r²SCAN found the structures, with the middle of a smooth cutoff at 330 eV in the searches and then at 540 eV. HSE06, DD-PBE0 and HISS are single points at those structures, at 510 eV. DD-PBE0 has 1/ε∞ = 0.284 of exact exchange, by the film's calculated ε∞, and HISS is a double range-separated hybrid. An even number of electrons was relaxed without spin, and then tested for a lower magnetic state in r²SCAN, but in the hybrids only at saddles with a narrow gap. \"HSE06, relaxed\" is no single point, but has each structure converged again in HSE06. At each charge DFT relaxed starting structures about the site, and for a full shell that stayed there a learned potential proposed more. The lowest form at the site was taken, which needn't be the lowest in the cell. Where hops were searched, it then settled, step by step, into any lower minimum that it reaches with its electrons kept, either over less than 0.2 eV or, if that minimum is no hop away, by a way no higher than its lowest hop. Values are for the settled form unless they say otherwise. H was searched throughout one sphere, of radius 3.5 Å about an O, so its forms lie at different places. At +1 it's a hydroxyl. At −1 it was searched as H⁻ on metal, and separately as a hydroxyl beside two electrons that metals trap within 4.2 Å of the H, and a level takes the lower of those in each method unless it says otherwise. That second search mostly began by drawing two metals together as the O between them made way. It had no learned potential, hops or settling, so how fast its form arises is unknown, and charge 0 wasn't started from it. A hop moves an O or H by over 1.5 Å to another site, or changes what an H is bonded to. It keeps any trapped electrons at every minimum and saddle on its way, and in r²SCAN has a barrier back of at least 0.15 eV. Its barrier is r²SCAN's highest saddle over the start, with no zero-point energy or correction for images. Where it has several, those within 0.1 eV of that one were tested too, and some lower ones, as where its prefactor is large. Its rate adds the waiting time over any of them that lengthens the wait by a quarter or more in some method. An untested one may still be the slowest. A rate is along that one way, and counts no time in any minimum but the start. A hop's end may fall further. A single hop may be undone, so these aren't the activation energies of diffusion. Climbing-image nudged elastic bands (NEBs) ran towards the likeliest neighbouring minima. A saddle was sought at each hump, and any that converged was relaxed down both sides, until saddles, or NEBs with no hump, joined the two ends, or a few rounds had run. The lowest hops found are given, with each sort of end in turn. Rates are from harmonic transition-state theory with quantum modes and no thermal expansion, times Skodje and Truhlar's tunnelling factor for a parabolic barrier. A prefactor is one saddle's rate divided by exp(−barrier/kT), so it includes the zero-point energy, which the barrier leaves out. Every method's rate has r²SCAN's prefactor, in which any other mode within 15 cm⁻¹ of zero counts as 15. The modes are the whole cell's, at the lower cutoff. Structures and charges are r²SCAN's. In, Ga and Zn count as bonded to O within 2.65, 2.35 and 2.5 Å, and to H within 2.45, 2.2 and 2.25. A bond to O is broken or made if it passes that by 0.15 Å on both sides. Coordinates are in Å from the O, the vacant site, the H or the middle of two H.", "film's_making": "The film is modelled by 8 cubic, periodic and stoichiometric cells of 180 atoms, with no surface and no hydrogen of their own. A learned potential cooled each from a melt, at 10 K/ps from 1,900 to 700 K, at no pressure. r²SCAN relaxed the cells to zero pressure, though a cube keeps a shear stress of about 1 GPa, and aged them: it put a vacancy (neutral, and +2) or a proton at each O, or a hydride beside each metal atom, relaxed, undid that and relaxed again, and kept any form that was over 0.04 eV lower with no O–O or metal–metal bond. A wider search can still find lower ones. A sputtered or ALD film isn't made so, and its structure may differ.", "known_errors": "At 34 sites r²SCAN's search was repeated with twice the effort and another seed. Of their 50 lowest barriers, 37 stayed within 0.05 eV. The rest moved by a median of 24%, and three several-fold, mostly as the defect began in another form. At the full cutoff and with opposite finite differences, 12 hops' r²SCAN prefactors moved by 0.08 of a decade (root mean square; 20%), but the harmonic approximation itself wasn't tested. Converged again in cells eight times as large, in r²SCAN at the lower cutoff, 61 barriers moved by 0.10 eV (root mean square; 12% of their mean), and most where the defect rearranges the film widely. Nine more had saddles whose filled level lay over r²SCAN's conduction edge or within 0.3 eV of it, and at least four of those ionised. Even with their electrons kept at the defect, the nine fell by 25% on average (17% in HSE06 at those structures), and two by over 75%. At the same structures, 31 r²SCAN barriers differed in VASP by 0.05 eV (root mean square; 6%). Against the RPA at the same structures, 36 barriers of defects with H were on average 12% lower in r²SCAN, and 7 to 8% in HSE06 and DD-PBE0, while HISS's scattered by 12%. For 24 of bare vacancies, the root mean square difference was 5% in HSE06 and DD-PBE0, 10% in r²SCAN and 14% in HISS. ", "lab_check": "We found no measurement of single hops in a film, or of H⁻'s, so only H⁺'s long-range diffusion was tested. For H⁺ in crystalline In₂O₃, HSE06's diffusivity at 450 °C was 6 times the measured one, within our bar of 30 times, but its activation energy was 44% (0.21 eV) too high, which misses our bar of 25%. In amorphous InGaZnO₄, HSE06's diffusivity (a geometric mean of eight cells) was off from four measured ones by a factor of 12 (from the logarithms' root mean square), within the bar of 30, being about 12 times too low at 100 °C and 19 times too high at 400. Its activation energy was 54% (0.44 eV) over the slope through those four, which misses the bar of 25%, and the other methods' were 46 to 68% over. The search was widened after the first comparison, in which HSE06 had a factor of 14 and 61%. The four are from one study, by way of a later paper's figure, of films rich in H whose ratio we took to be 1:1:1, and don't lie on one line: deuterium's slope up to 200 °C is 0.89 eV, and H's from 300 °C is 1.29. In crystalline ZnO, where we set no bar as measured slopes disagree, HSE06's diffusivity at 300 °C was about 85 times two measured ones, which traps may lower. Models of films' anneals and transistors' drift that were built on like calculations have missed their tests against measurements.", "cell": {"atoms": "In24 Ga48 O108", "side_Å": 13.07, "film's_density_g/cm³": 5.82}, "site": "cell 6, site 169, an O that was chosen at random, apart from its cell's others", "charges": [{"charge": "+1", "start": {"hydrogen_is": "a hydroxyl", "hydrogen": [{"nearest_O_Å": 0.973, "next_O_Å": 2.21, "between_those_O_Å": 3.02, "nearest_O's_metals": "Ga at 1.95 Å (5 O), Ga at 2.06 Å (5 O), In at 2.39 Å (6 O)", "Bader_charge_e": 0.6}]}, "search": "20 relaxations at neighbouring places, 20 NEBs and 23 saddles", "hops": [{"hop": "the proton moves to another O", "saddles_on_the_way": 2, "H_moves_Å": [2.7], "film's_change": {"furthest_move": "Ga by 0.95 Å", "move_over_0.5_Å": "1 Ga and 1 O", "bonds_broken": "2 Ga–O", "bonds_made": "1 Ga–O"}, "saddle": {"its_unstable_mode_moves_most": "H", "hydrogen": [{"nearest_O_Å": 1.124, "next_O_Å": 1.4, "between_those_O_Å": 2.52, "nearest_O's_metals": "Ga at 1.93 Å (5 O), Ga at 2.07 Å (4 O), In at 2.27 Å (6 O)", "Bader_charge_e": 0.63}], "atoms_within_3.5_Å_of_the_moving_H_xyz": "H 0.00 0.00 0.00; O 0.46 0.60 -0.83; O -0.56 -0.84 0.96; O 1.17 -1.93 -0.66; Ga -2.34 -0.34 0.81; Ga 1.01 -1.94 1.21; Ga 0.93 -0.92 -2.16; Ga 2.09 1.55 -0.45; O -1.69 1.56 1.76; In -0.52 2.37 -1.84; O -2.92 0.89 -0.43; O 2.06 -0.71 2.26; O 1.00 3.14 -0.60; O 3.43 -0.33 -0.16; O -0.15 -0.36 -3.45", "imaginary_wavenumber_cm⁻¹": 405}, "end": {"hydrogen_is": "a hydroxyl", "hydrogen": [{"nearest_O_Å": 0.985, "next_O_Å": 1.7, "between_those_O_Å": 2.63, "nearest_O's_metals": "Ga at 1.88 Å (5 O), In at 2.17 Å (6 O)", "Bader_charge_e": 0.63}]}, "end_over_the_start_eV": {"r²SCAN": 0.2, "HSE06": 0.21, "DD-PBE0": 0.22, "HISS": 0.26, "HSE06, relaxed": 0.2}, "barrier_eV": {"r²SCAN": 0.51, "HSE06": 0.55, "DD-PBE0": 0.57, "HISS": 0.63, "HSE06, relaxed": 0.55}, "barrier's_range_across_methods": {"eV": 0.12, "percent_of_their_mean": 21}, "zero-point_change_eV": -0.13, "rates": {"100 °C": {"prefactor_THz": 1100.0, "log10_of_the_rate_per_second": {"r²SCAN": 8.2, "HSE06": 7.7, "DD-PBE0": 7.3, "HISS": 6.5, "HSE06, relaxed": 7.7}, "range_in_decades": 1.6, "H's_rate_over_D's": 2.8}, "250 °C": {"prefactor_THz": 400.0, "log10_of_the_rate_per_second": {"r²SCAN": 9.7, "HSE06": 9.3, "DD-PBE0": 9.1, "HISS": 8.5, "HSE06, relaxed": 9.4}, "range_in_decades": 1.1, "H's_rate_over_D's": 2.1}, "400 °C": {"prefactor_THz": 230.0, "log10_of_the_rate_per_second": {"r²SCAN": 10.5, "HSE06": 10.3, "DD-PBE0": 10.1, "HISS": 9.7, "HSE06, relaxed": 10.3}, "range_in_decades": 0.9, "H's_rate_over_D's": 1.8}}}, {"hop": "the proton moves to another O", "saddles_on_the_way": 2, "H_moves_Å": [3.0], "film's_change": {"furthest_move": "Ga by 0.39 Å", "bonds_broken": "1 Ga–O"}, "saddle": {"its_unstable_mode_moves_most": "H", "hydrogen": [{"nearest_O_Å": 1.225, "next_O_Å": 1.23, "between_those_O_Å": 2.4, "nearest_O's_metals": "Ga at 1.87 Å (4 O), In at 2.22 Å (6 O)", "Bader_charge_e": 0.61}], "atoms_within_3.5_Å_of_the_moving_H_xyz": "H 0.00 0.00 0.00; O -0.49 1.08 0.31; O -0.01 -1.21 -0.19; Ga -1.80 -0.82 -0.66; Ga -0.21 0.82 2.15; Ga 1.73 -2.15 -0.21; O -2.29 -1.13 1.15; O 1.31 0.51 -2.45; O 0.43 -0.81 2.75; O -2.27 0.56 -1.73; O 2.74 -0.89 0.84; In 0.74 2.91 0.12; O 1.26 1.92 1.97; In -0.68 -2.39 1.76; O 1.83 -2.09 -2.06", "imaginary_wavenumber_cm⁻¹": 960}, "end": {"hydrogen_is": "a hydroxyl", "hydrogen": [{"nearest_O_Å": 0.987, "next_O_Å": 1.85, "between_those_O_Å": 2.66, "nearest_O's_metals": "Ga at 1.91 Å (4 O), In at 2.27 Å (6 O), In at 2.59 Å (5 O)", "Bader_charge_e": 0.61}]}, "end_over_the_start_eV": {"r²SCAN": 0.42, "HSE06": 0.4, "DD-PBE0": 0.4, "HISS": 0.4, "HSE06, relaxed": 0.4}, "barrier_eV": {"r²SCAN": 0.6, "HSE06": 0.61, "DD-PBE0": 0.62, "HISS": 0.66, "HSE06, relaxed": 0.6}, "barrier's_range_across_methods": {"eV": 0.06, "percent_of_their_mean": 9}, "zero-point_change_eV": -0.13, "rates": {"100 °C": {"prefactor_THz": 890.0, "log10_of_the_rate_per_second": {"r²SCAN": 6.8, "HSE06": 6.8, "DD-PBE0": 6.5, "HISS": 6.1, "HSE06, relaxed": 6.8}, "range_in_decades": 0.8, "H's_rate_over_D's": 4.0}, "250 °C": {"prefactor_THz": 280.0, "log10_of_the_rate_per_second": {"r²SCAN": 8.7, "HSE06": 8.6, "DD-PBE0": 8.4, "HISS": 8.1, "HSE06, relaxed": 8.6}, "range_in_decades": 0.6, "H's_rate_over_D's": 2.8}, "400 °C": {"prefactor_THz": 150.0, "log10_of_the_rate_per_second": {"r²SCAN": 9.7, "HSE06": 9.6, "DD-PBE0": 9.5, "HISS": 9.2, "HSE06, relaxed": 9.7}, "range_in_decades": 0.4, "H's_rate_over_D's": 2.3}}}, {"hop": "the proton moves to another O", "saddles_on_the_way": 1, "H_moves_Å": [1.23], "film's_change": {"furthest_move": "O by 0.38 Å"}, "saddle": {"its_unstable_mode_moves_most": "H", "hydrogen": [{"nearest_O_Å": 1.23, "next_O_Å": 1.26, "between_those_O_Å": 2.39, "nearest_O's_metals": "Ga at 1.94 Å (5 O), In at 2.09 Å (5 O), Ga at 2.29 Å (5 O)", "Bader_charge_e": 0.61}], "atoms_within_3.5_Å_of_the_moving_H_xyz": "H 0.00 0.00 0.00; O -1.18 -0.02 -0.33; O 0.91 0.58 0.65; Ga -0.42 1.91 0.63; O -0.38 -1.86 1.83; O 1.55 -2.14 -0.48; In -2.26 -1.00 1.17; O -1.13 1.15 2.24; In 0.46 -0.17 2.80; Ga -2.03 -0.35 -2.05; Ga 2.84 0.10 0.79; Ga 0.74 -2.11 -2.16; O -0.94 0.94 -2.88; O 3.00 0.21 -1.05; O -1.30 2.86 -0.65; Ga 0.87 -2.94 1.06; O -1.09 -1.88 -2.50", "imaginary_wavenumber_cm⁻¹": 1204}, "end": {"hydrogen_is": "a hydroxyl", "hydrogen": [{"nearest_O_Å": 0.977, "next_O_Å": 2.09, "between_those_O_Å": 2.73, "nearest_O's_metals": "Ga at 1.98 Å (5 O), In at 2.13 Å (6 O)", "Bader_charge_e": 0.61}]}, "end_over_the_start_eV": {"r²SCAN": 0.36, "HSE06": 0.38, "DD-PBE0": 0.39, "HISS": 0.42, "HSE06, relaxed": 0.38}, "barrier_eV": {"r²SCAN": 0.72, "HSE06": 0.76, "DD-PBE0": 0.8, "HISS": 0.91, "HSE06, relaxed": 0.76}, "barrier's_range_across_methods": {"eV": 0.2, "percent_of_their_mean": 25}, "zero-point_change_eV": -0.15, "rates": {"100 °C": {"prefactor_THz": 1100.0, "log10_of_the_rate_per_second": {"r²SCAN": 5.4, "HSE06": 4.7, "DD-PBE0": 4.3, "HISS": 2.7, "HSE06, relaxed": 4.7}, "range_in_decades": 2.7, "H's_rate_over_D's": 6.4}, "250 °C": {"prefactor_THz": 210.0, "log10_of_the_rate_per_second": {"r²SCAN": 7.4, "HSE06": 7.0, "DD-PBE0": 6.6, "HISS": 5.5, "HSE06, relaxed": 7.0}, "range_in_decades": 1.9, "H's_rate_over_D's": 3.5}, "400 °C": {"prefactor_THz": 94.0, "log10_of_the_rate_per_second": {"r²SCAN": 8.6, "HSE06": 8.3, "DD-PBE0": 8.0, "HISS": 7.1, "HSE06, relaxed": 8.3}, "range_in_decades": 1.5, "H's_rate_over_D's": 2.6}}}]}, {"charge": "−1", "start": {"hydrogen_is": "H on metal", "hydrogen": [{"nearest_O_Å": 2.391, "its_metals": "Ga at 1.57 Å (3 O)", "Bader_charge_e": -0.45}]}, "search": "22 relaxations at neighbouring places, 12 NEBs and 18 saddles", "ionising": "It can give electrons to the conduction band, as it becomes a hydroxyl. In r²SCAN the lowest such way found has its top 1.53 eV over the start. That is only an upper bound, and has no rate, since the band lies well over its true edge at this k-point.", "hops": [{"hop": "H moves among the metals", "saddles_on_the_way": 1, "H_moves_Å": [2.31], "film's_change": {"furthest_move": "O by 1.16 Å", "move_over_0.5_Å": "1 O and 1 Ga", "bonds_broken": "1 Ga–O", "bonds_made": "2 Ga–O"}, "saddle": {"its_unstable_mode_moves_most": "Ga", "hydrogen": [{"nearest_O_Å": 2.464, "its_metals": "Ga at 1.66 Å (4 O), Ga at 2.12 Å (4 O)", "Bader_charge_e": -0.48}], "moving_O's_metals": "Ga at 1.85 Å (4 O), Ga at 1.88 Å (4 O), In at 2.19 Å (5 O)", "atoms_within_3.5_Å_of_the_moving_O_xyz": "O 0.00 0.00 0.00; Ga 0.44 -1.49 1.00; Ga -0.52 -0.12 -1.80; In -0.59 1.71 1.24; O 1.03 0.88 2.34; O 0.35 1.42 -2.30; O -1.07 -2.48 0.52; O -0.32 -1.87 -2.22; In 2.12 1.65 -1.25; O 1.08 2.89 0.60; O -2.01 2.42 -0.17; H 1.18 -2.93 -0.36; O -2.31 0.03 -2.23; O 3.19 0.01 -0.44; O 1.94 -1.91 1.91", "imaginary_wavenumber_cm⁻¹": 92}, "end": {"hydrogen_is": "H on metal", "hydrogen": [{"nearest_O_Å": 2.248, "its_metals": "Ga at 1.54 Å (3 O), Ga at 2.09 Å (4 O)", "Bader_charge_e": -0.41}]}, "end_over_the_start_eV": {"r²SCAN": 0.1, "HSE06": 0.14, "DD-PBE0": 0.16, "HISS": 0.26, "HSE06, relaxed": 0.13}, "barrier_eV": {"r²SCAN": 0.48, "HSE06": 0.48, "DD-PBE0": 0.48, "HISS": 0.5, "HSE06, relaxed": 0.48}, "barrier's_range_across_methods": {"eV": 0.02, "percent_of_their_mean": 5}, "zero-point_change_eV": -0.04, "rates": {"100 °C": {"prefactor_THz": 43.0, "log10_of_the_rate_per_second": {"r²SCAN": 7.2, "HSE06": 7.2, "DD-PBE0": 7.1, "HISS": 6.9, "HSE06, relaxed": 7.2}, "range_in_decades": 0.3, "H's_rate_over_D's": 1.2}, "250 °C": {"prefactor_THz": 36.0, "log10_of_the_rate_per_second": {"r²SCAN": 8.9, "HSE06": 8.9, "DD-PBE0": 8.9, "HISS": 8.7, "HSE06, relaxed": 8.9}, "range_in_decades": 0.2, "H's_rate_over_D's": 1.1}, "400 °C": {"prefactor_THz": 32.0, "log10_of_the_rate_per_second": {"r²SCAN": 9.9, "HSE06": 9.9, "DD-PBE0": 9.9, "HISS": 9.8, "HSE06, relaxed": 9.9}, "range_in_decades": 0.2, "H's_rate_over_D's": 1.1}}}]}], "note_on_the_runs": "A run of rough relaxations has up to four, with the time of all and the steps of the longest.", "run_times": ["rough r²SCAN relaxations of a search, in our DFT code, 11 runs (181 atoms): 365 to 1,559 s each on 4 vCPUs (AMD EPYC, Intel Xeon).", "rough r²SCAN bands, with their saddles and descents, in our DFT code, 32 runs (181 atoms): 585 to 5,767 s each on 4 vCPUs (AMD EPYC, Intel Xeon).", "r²SCAN saddle search and single point, in our DFT code, 5 runs (181 atoms): 212 to 451 s each on 8 vCPUs (AMD EPYC, Intel Xeon).", "single points in HSE06, DD-PBE0, HISS, with the search for lower states, in our DFT code, 8 runs (181 atoms): 42 to 56 s each on one H100.", "HSE06 saddle search and single point, in our DFT code, 4 runs (181 atoms): 32 to 34 s each on one H100.", "r²SCAN relaxation and single point, in our DFT code, 4 runs (181 atoms): 175 to 381 s each on 8 vCPUs (AMD EPYC, Intel Xeon).", "HSE06 relaxation and single point, in our DFT code, 4 runs (181 atoms): 25 to 39 s each on one H100.", "the whole cell's rough r²SCAN force constants, by finite differences, in our DFT code, 6 runs (181 atoms): 204 to 281 s each on one H100."]}